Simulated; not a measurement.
{"series": "The residual resistivity of RhAl (CsCl type) as it loses its order", "what_changes": "the long-range chemical order, and lastly the lattice", "about": "These values are gathered from the members' own records, and the series may have further members that aren't given here. A pair of members is compared in the methods that have both. The methods disagree on it if two put it in opposite orders, each by more than any stated margin, and it's otherwise too close to tell if one is within that margin. Signs are counted likewise. A percentage is null where the mean size is within the margin. Agreement between methods doesn't show that they're right.", "quantities": [{"quantity": "the residual resistivity, in µΩ·cm", "methods_and_checks": [{"for": ["an order of 0.91", "an order of 0.75", "an order of 0.51", "an order of 0.00"], "about": "The Kubo–Greenwood formula on plane-wave DFT in VASP, with our own extrapolation from an added scattering rate η to none, in three random supercells of about 200 sites, with their atoms at rest after relaxations by a learned potential and then PBEsol. The cells' scatter leaves a value unsure by several per cent or more, in all the methods alike, so close members' order is unsure. We didn't calculate whether a crystal would hold so much disorder. We compared about 680 of our results with about 3 defects for each 100 sites, in PBEsol, with the dilute limit by another method and program, which they needn't match exactly. In hosts with ample carriers, about 530 defects with no spin gave a median of 0.99 times that limit, with four fifths between 0.78 and 1.22 times, and all between 0.3 and 2.5. Another 70 weak scatterers, whose limit is under 5 µΩ·cm, gave 0.8 to 2.3 times, and 34 that were run with spin 0.2 to 1.9. In semimetals and other hosts with few carriers, 46 gave 0.1 to 3.3 times. That leaves out the cases that we call unresolved and ten whose guests lay in another place, and no larger amount was compared. The functionals share these errors, so their spread is no bound on them. This method narrowly passed its lab check on crystals. r²SCAN (or PBEsol, for three with moments) was off by a factor of 1.32 on average, where our limit for passing is 1.35, against the measured residual resistivities of 21 crystals with 2 to 26% of vacancies or solutes. It gave 0.6 to 1.3 times the measured value, but 3.5 times for one nitride whose perfect crystal is unstable. It put in the right order all ten pairs that differ only in amount, and whose measured values differ by over 20%. None had interstitials or exchanged atoms, and none was of NiAl, TiN, Ru, Mo, Rh or Ir."}, {"for": ["amorphous"], "about": "The Kubo–Greenwood formula on plane-wave DFT in VASP, with our own extrapolation from an added scattering rate η to none, in three glasses of about 140 atoms that a learned potential quenched, with their atoms at rest after relaxations by a learned potential and then PBEsol. The cells' scatter leaves a value unsure by several per cent or more, in all the methods alike, so close members' order is unsure. We haven't tested the size of the glass's cell, or the speed of its quench. This method missed its lab check on glasses. r²SCAN (or PBEsol, for one with moments) was off by a factor of 1.5 on average, where our limit for passing is 1.35, against the measured resistivities of 14 amorphous alloys of transition metals with Si, Al or N. It was too low for 12 of them, and sevenfold too low for the richest in Si. It also put two of Ti with Si in the wrong order, among three pairs that differ only in composition. All were of two elements, only one had N, and none had Cu, Ru, Rh, Ir, B, C, O or two transition metals."}], "members": [{"member": "an order of 0.91", "r²SCAN": 167.0, "PBEsol": 159.0, "LDA": 157.0}, {"member": "an order of 0.75", "r²SCAN": 190.0, "PBEsol": 180.0, "LDA": 178.0}, {"member": "an order of 0.51", "note": "In the relaxation up to 18% of a cell's atoms on sites moved by over 0.6 Å, so the lattice has partly rebuilt itself, and the name says only how it began. A cell changed its shape by 9%, which a film's surroundings might not allow. A relaxation stopped early, with forces of up to 0.08 eV/Å and pressures of up to 0.1 GPa.", "r²SCAN": 169.0, "PBEsol": 165.0, "LDA": 164.0}, {"member": "an order of 0.00", "note": "In the relaxation up to 84% of a cell's atoms on sites moved by over 0.6 Å, so the lattice has partly rebuilt itself, and the name says only how it began. A cell changed its shape by 15%, which a film's surroundings might not allow. A relaxation stopped early, with forces of up to 0.12 eV/Å and pressures of up to 0.2 GPa.", "r²SCAN": 170.0, "PBEsol": 166.0, "LDA": 165.0}, {"member": "amorphous", "note": "A glass began to crystallise in its first quench, and was cooled again faster.", "r²SCAN": 179.0, "PBEsol": 175.0, "LDA": 173.0}], "agreement": {"margin": 2.0, "all methods": {"on_each_member's_sign": {"agree": 5, "disagree": 0}, "on_each_pair's_order": {"agree": 8, "disagree": 0, "too_close_to_tell": 2}}, "PBEsol against r²SCAN": {"on_each_member's_sign": {"agree": 5, "disagree": 0}, "on_each_pair's_order": {"agree": 8, "disagree": 0, "too_close_to_tell": 2}, "mean_difference": -6.0, "mean_absolute_difference_as_percent_of_the_mean_size": 3.4, "mean_absolute_difference_in_changes_between_members_as_percent_of_their_mean_size": 28.6}, "LDA against r²SCAN": {"on_each_member's_sign": {"agree": 5, "disagree": 0}, "on_each_pair's_order": {"agree": 8, "disagree": 0, "too_close_to_tell": 2}, "mean_difference": -7.6, "mean_absolute_difference_as_percent_of_the_mean_size": 4.3, "mean_absolute_difference_in_changes_between_members_as_percent_of_their_mean_size": 33.9}}}]}